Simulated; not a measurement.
{"formula": "SrPd3Ag9", "space_group": "C2/m", "property": "plasma frequency and Fermi velocity", "method": {"name": "r²SCAN", "program": "The DFT code and BoltzTraP2 26.3.1", "known_error": "In our tests on 28 metals, its plasma frequencies missed the measured ones by 13% in the median and were mostly too high, most of all in the magnets Fe and FeSn, at 1.7 and 2.6 times the measured."}, "notes": ["BoltzTraP2 interpolated the bands from 5392 irreducible k-points. The sums over the Fermi surface are at 300 K, without spin–orbit coupling. The plasma frequency is Drude's, unscreened. All electrons are taken to have one mean free path λ, which isn't calculated. Correlations that make electrons heavier are left out."], "structure": {"cell": {"a": 5.472, "b": 13.243, "c": 7.16, "beta": 111.38}, "sites": [["Sr", "2a", 0, 0, 0], ["Pd", "2c", 0, 0, 0.5], ["Pd", "4e", 0.25, 0.25, 0], ["Ag", "2d", 0, 0.5, 0.5], ["Ag", "8j", 0.1102, 0.3886, 0.2213], ["Ag", "8j", 0.1607, 0.1772, 0.3481]], "relaxed_in": "r²SCAN", "starting_structure": "a calculated one from the Alexandria database"}, "values": {"plasma_frequency_eV": 5.25, "rms_fermi_velocity_1e5_m_per_s": 8.12, "resistivity_times_mean_free_path_1e-16_ohm_m2": 15.1, "lowest_plasma_frequency_eV": 5.1, "highest_plasma_frequency_eV": 5.44, "resistivity_times_mean_free_path_along_best_axis_1e-16_ohm_m2": 13.8, "resistivity_times_mean_free_path_along_worst_axis_1e-16_ohm_m2": 16.0}, "ground_state": {"method": "r²SCAN", "program": "dft", "energy_above_hull_meV_per_atom": 23, "magnetic_order": "none"}, "notes_on_the_results": {"notes": ["The plasma frequency is 5.44 eV at 15° from the normal to the bc plane, 5.20 along b and 5.10 at 15° from c, with a root mean square of 5.25. On their own k-mesh, these sums have 0.30 states per eV and atom at the Fermi level.", "The resistivity times λ is 13.8 × 10⁻¹⁶ Ω m² at 5° from the normal to the bc plane, 15.6 along b and 16.0 at 5° from c, with a harmonic mean of 15.1."]}, "run_times": {"this_property": ["r²SCAN single point with band energies, 19 runs (13 atoms, 240 k-points): from 22 s (bands at 114 k-points) to 99 s (bands at 674 k-points) on 16 vCPUs, summing to 13 min.", "BoltzTraP2, band interpolation and Boltzmann transport, 4 runs (13 atoms): from 7 s (5 bands, 114 irreducible k-points) to 26 s (6 bands, 1,845 irreducible k-points) on 4 vCPUs (AMD EPYC), summing to 50 s.", "BoltzTraP2, band interpolation and Boltzmann transport (13 atoms, 6 bands, 5,392 irreducible k-points): 1.9 min on 32 vCPUs (AMD EPYC).", "Together these used 4.6 vCPU-hours."]}}